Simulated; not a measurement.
{"formula": "Ta4NbMo", "space_group": "C2/m", "property": "plasma frequency and Fermi velocity", "method": {"name": "r²SCAN", "program": "The DFT code and BoltzTraP2 26.3.1", "known_error": "In our tests on 28 metals, its plasma frequencies missed the measured ones by 13% in the median and were mostly too high, most of all in the magnets Fe and FeSn, at 1.7 and 2.6 times the measured."}, "notes": ["BoltzTraP2 interpolated the bands from 1472 irreducible k-points. The sums over the Fermi surface are at 300 K, without spin–orbit coupling. The plasma frequency is Drude's, unscreened. All electrons are taken to have one mean free path λ, which isn't calculated. Correlations that make electrons heavier are left out."], "structure": {"cell": {"a": 10.4, "b": 3.252, "c": 6.565, "beta": 108.42}, "sites": [["Ta", "4i", 0.3367, 0, 0.1739], ["Ta", "4i", 0.34, 0, 0.6639], ["Nb", "2a", 0, 0, 0], ["Mo", "2c", 0, 0, 0.5]], "relaxed_in": "r²SCAN", "starting_structure": "a calculated one from the Alexandria database"}, "values": {"plasma_frequency_eV": 6.79, "rms_fermi_velocity_1e5_m_per_s": 5.39, "resistivity_times_mean_free_path_1e-16_ohm_m2": 6.03, "lowest_plasma_frequency_eV": 5.14, "highest_plasma_frequency_eV": 7.64, "resistivity_times_mean_free_path_along_best_axis_1e-16_ohm_m2": 4.63, "resistivity_times_mean_free_path_along_worst_axis_1e-16_ohm_m2": 10.9}, "ground_state": {"method": "r²SCAN", "program": "dft", "energy_above_hull_meV_per_atom": 13, "magnetic_order": "none"}, "notes_on_the_results": {"notes": ["The plasma frequency is 7.64 eV along b, 7.31 along c and 5.14 normal to the bc plane, with a root mean square of 6.79. On their own k-mesh, these sums have 1.07 states per eV and atom at the Fermi level.", "The resistivity times λ is 4.63 × 10⁻¹⁶ Ω m² along b, 5.25 along c and 10.9 normal to the bc plane, with a harmonic mean of 6.03."]}, "run_times": {"this_property": ["r²SCAN single point with band energies, 5 runs (6 atoms, 480 k-points): from 9 s (bands at 221 k-points) to 17 s (bands at 1,472 k-points) on 16 vCPUs (AMD EPYC), summing to 54 s.", "BoltzTraP2, band interpolation and Boltzmann transport, 3 runs (6 atoms, 8 bands): from 14 s (221 irreducible k-points) to 15 s (1,472 irreducible k-points) on 4 vCPUs (AMD EPYC), summing to 43 s.", "Together these used 17 vCPU-minutes."]}}